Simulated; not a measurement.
{"formula": "SrPt5Si3", "space_group": "Cmcm", "property": "Bader charges", "method": {"name": "r²SCAN, with Bader's analysis of the density", "program": "our DFT code", "known_error": "In our tests on over 100 crystals, our DFT code's and VASP's mean charges of an element differed by 0.01 e in the median, and by about 0.3 e at most, in perchlorates, where our DFT code's match a calculation with all the electrons."}, "notes": ["Sites are numbered by element in the order of the structure's list, and are given only where an element's atoms differ by 0.05 e or more.", "A Bader charge is not an oxidation state: in a salt it's usually smaller, and in an alloy it also counts how the atoms share the space.", "Our own script averages the atoms' charges, and gives any maximum of the density on a bond between two like atoms of a non-metal or metalloid to those atoms.", "Electrons between the atoms, as in an electride, count as an atom's unless the density has a maximum there.", "The values leave out spin–orbit coupling."], "values": {"mean_charges_e": {"Sr": 1.48, "Pt": -1.02, "Si": 1.2}, "charges_of_unlike_sites_e": {"Pt1": -0.86, "Pt2": -1.1, "Pt3": -1.02, "Si1": 0.95, "Si2": 1.33}, "mean_basin_volumes_Å3": {"Sr": 18.4, "Pt": 21.2, "Si": 10.8}}, "structure": {"cell": {"a": 3.958, "b": 12.5, "c": 12.677}, "sites": [["Sr", "4c", 0, 0.1553, 0.25], ["Pt", "4a", 0, 0, 0], ["Pt", "8f", 0, 0.2076, 0.5764], ["Pt", "8f", 0, 0.4473, 0.1441], ["Si", "4c", 0, 0.8843, 0.25], ["Si", "8f", 0, 0.3863, 0.539]], "relaxed_in": "r²SCAN", "starting_structure": "a calculated one from the Alexandria database"}, "ground_state": {"method": "r²SCAN", "program": "our DFT code", "energy_above_hull_meV_per_atom": 10, "magnetic_order": "none"}, "run_times": {"this_property": ["Our DFT code, r²SCAN single point with Bader charges (18 atoms, 324 k-points): 35 s on 16 vCPUs (Intel Xeon)."]}}